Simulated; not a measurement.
{"formula": "RbAgTeCl6", "space_group": "P312", "property": "effective masses", "method": {"name": "r²SCAN+rVV10 without spin–orbit coupling or phonons, as the bare bands' conductivity masses, averaged over each edge's carriers at 300 K", "program": "The DFT code and BoltzTraP2 26.3.1", "known_error": "We have no test on bands as narrow as its holes', whose masses depend strongly on the functional, and whose real carriers often hop as small polarons, while in our tests the electrons' masses of 12 semiconductors were 8% off HSE06's."}, "notes": ["A carrier's mass is the harmonic mean over directions.", "The distance to the next band is the least at one k-point, among the states within 0.1 eV of the edge.", "Spin–orbit coupling on its heavy atoms can change the masses markedly.", "Coordinates of k are in the reciprocal axes of the conventional cell.", "The remaining notes are on the crystal's structure and ground state.", "r²SCAN+rVV10 puts Cu's and Ag's filled d levels too high, so such a compound's gap is typically 1 to 2 eV too narrow, and can close.", "With spin–orbit coupling a gap in r²SCAN+rVV10 is usually too narrow, so it needn't be nearer the real one than the gap without."], "caution": "Some of these results are doubtful; see the notes after them.", "structure": {"cell": {"a": 6.955, "c": 6.806}, "sites": [["Rb", "1a", 0, 0, 0], ["Ag", "1d", "1/3", "2/3", 0.5], ["Te", "1f", "2/3", "1/3", 0.5], ["Cl", "6l", 0.3825, 0.0191, 0.7176]], "relaxed_in": "r²SCAN+rVV10", "starting_structure": "a calculated one from the Alexandria database"}, "values": {"electron_mass_mₑ": 2.0, "electron_masses_by_direction_mₑ": {"in the ab plane": 2.6, "along c": 1.4}, "electron_density_of_states_mass_mₑ": 3.1, "effective_density_of_conduction_states_at_300_K_per_cm3": 1.3e+20, "conduction_bottom_at": "near k = (0.33, 0.33, 0.25)", "distance_to_the_next_conduction_band_eV": 0.15, "hole_mass_mₑ": 15, "hole_masses_by_direction_mₑ": {"in the ab plane": 13, "along c": 23}, "hole_density_of_states_mass_mₑ": 15, "effective_density_of_valence_states_at_300_K_per_cm3": 1.5e+21, "valence_top_at": "near k = (0, 0, 0.39)", "distance_to_the_next_valence_band_eV": 0.0}, "ground_state": {"method": "r²SCAN+rVV10", "program": "dft", "energy_above_hull_meV_per_atom": 55, "magnetic_order": "none"}, "notes_on_the_results": {"notes": ["HSE06 puts the valence top at A, so the holes' masses may differ from these."]}, "run_times": {"this_property": ["r²SCAN+rVV10 single point with band energies, 3 runs (9 atoms, 4×4×4 k-mesh): from 8 s (bands at 2 k-points) to 16 s (bands at 34 k-points) on 4 vCPUs (AMD EPYC), summing to 36 s.", "r²SCAN+rVV10 single point with band energies, 3 runs (9 atoms, 4×4×4 k-mesh): from 9 s (bands at 178 k-points) to 48 s (bands at 320 k-points) on 16 vCPUs, summing to 85 s.", "BoltzTraP2, band interpolation and Boltzmann transport (9 atoms, 6 bands, 208 irreducible k-points): 5 s on 4 vCPUs (AMD EPYC).", "Together these used 25 vCPU-minutes."]}}